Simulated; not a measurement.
{"formula": "C4H5ON2I", "space_group": "P-1", "property": "Bader charges", "method": {"name": "r²SCAN+rVV10, with Bader's analysis of the density", "program": "our DFT code", "known_error": "In our tests on over 100 crystals, our DFT code's and VASP's mean charges of an element differed by 0.01 e in the median, and by about 0.3 e at most, in perchlorates, where our DFT code's match a calculation with all the electrons."}, "notes": ["Sites are numbered by element in the order of the structure's list, and are given only where an element's atoms differ by 0.05 e or more.", "A Bader charge is not an oxidation state: in a salt it's usually smaller, and in an alloy it also counts how the atoms share the space.", "Our own script averages the atoms' charges, and gives any maximum of the density on a bond between two like atoms of a non-metal or metalloid to those atoms.", "The values leave out spin–orbit coupling.", "The remaining notes are on the crystal's structure and ground state.", "In a crystal of molecules, the gap in r²SCAN+rVV10 was typically 35 to 45% narrower than by G₀W₀ in our tests."], "structure": {"cell": {"a": 6.323, "b": 7.299, "c": 7.372, "alpha": 97.22, "beta": 98.32, "gamma": 113.52}, "sites": [["C", "2i", 0.0456, 0.1006, 0.2596], ["C", "2i", 0.1228, 0.0947, 0.7798], ["C", "2i", 0.2516, 0.094, 0.36], ["C", "2i", 0.3738, 0.1888, 0.8754], ["H", "2i", 0.3941, 0.1509, 1.0137], ["H", "2i", 0.4022, 0.7769, 0.5081], ["H", "2i", 0.4473, 0.354, 0.8902], ["H", "2i", 0.477, 0.1333, 0.7957], ["H", "2i", 0.5022, 0.3799, 0.3818], ["O", "2i", 0.0303, 0.2149, 0.7108], ["N", "2i", 0.2106, 0.9048, 0.3765], ["N", "2i", 0.4608, 0.2551, 0.4394], ["I", "2i", 0.0067, 0.3571, 0.2083]], "relaxed_in": "r²SCAN+rVV10", "starting_structure": "a measured one from the Crystallography Open Database"}, "values": {"mean_charges_e": {"C": 0.36, "H": 0.22, "O": -0.81, "N": -0.97, "I": 0.21}, "charges_of_unlike_sites_e": {"C1": -0.21, "C2": 0.53, "C3": 1.13, "C4": 0.0, "H1": 0.05, "H2": 0.49, "H3": 0.04, "H4": 0.08, "H5": 0.43, "N1": -0.65, "N2": -1.29}, "mean_basin_volumes_Å3": {"C": 8.7, "H": 5.6, "O": 13.4, "N": 15.4, "I": 44.0}}, "ground_state": {"method": "r²SCAN+rVV10", "program": "our DFT code", "energy_above_hull_meV_per_atom": 380, "magnetic_order": "none"}, "notes_on_the_results": {"notes": ["The remaining notes are on the crystal's structure and ground state.", "Its volume ends 6% smaller than in the measured structure from which it began. The calculation leaves out thermal and zero-point expansion."]}, "run_times": {"this_property": ["Our DFT code, r²SCAN+rVV10 single point with Bader charges (26 atoms, 140 k-points): 18 s on 16 vCPUs (AMD EPYC)."]}}